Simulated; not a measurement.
{"formula": "Na2PbNpCl8", "space_group": "P2/m", "property": "relaxed structure and formation energy", "method": {"name": "r²SCAN+rVV10", "program": "dft", "known_error": "On compounds of Pa to Cm in our tests, with or without rVV10, it missed over 50 measured formation enthalpies by 0.07 to 0.08 eV per atom and 147 volumes by 2.2% on average."}, "notes": ["A learned potential took the relaxation's first steps, and DFT finished it. No distortion of lower symmetry was looked for, except any that an order of spins or orbitals brings, so the crystal may be unstable against one.", "The values with spin–orbit coupling rest on a further run, with no atom moved and the spins started along c. All the others leave it out. With Pa to Cm we haven't tested the coupling's effect on the formation energy against measurement, and it can differ much between functionals and between programs.", "The hull is built from a list of measured and predicted phases of these elements, in the same method. Most of those were relaxed by a learned potential and then loosely by DFT, which in a few left the potential's cell as it was.", "In our tests the cohesive energies of Th to Cm missed by up to 1 eV per atom.", "Without spin–orbit coupling, which lowers free atoms of Tl, Pb, Bi and Po, the cohesive energy is too high.", "A label such as Cl1 counts that element's sites, in the structure's order.", "The formation energy is relative to bcc Na, fcc Pb, α-Np and Cl₂ molecules.", "Our list of phases has no other structure of this formula, so none was compared.", "A partly filled 5f shell has several states in r²SCAN, and a calculation can end in one that is up to 0.1 eV per atom above the lowest, with another gap and another ranking of the magnetic orders.", "The moments on neptunium are the spins alone, without the orbital moment, which opposes the spin and is usually as large or larger. The real moments on neptunium, and their order, may be quite different, or they may vanish.", "Neptunium has no stable isotope, so this crystal is radioactive.", "r²SCAN+rVV10 can choose the wrong magnetic order, or give one to a crystal that really has none."], "caution": "Some of these results are doubtful; see the notes after them.", "structure": {"cell": {"a": 6.173, "b": 8.476, "c": 6.53, "beta": 91.67}, "sites": [["Na", "2i", 0, 0.2416, 0], ["Pb", "1g", 0.5, 0, 0.5], ["Np", "1h", 0.5, 0.5, 0.5], ["Cl", "2m", 0.2328, 0, 0.1544], ["Cl", "2n", 0.2502, 0.5, 0.1715], ["Cl", "4o", 0.2624, 0.2761, 0.6563]], "relaxed_in": "r²SCAN+rVV10", "before_relaxation": {"source": "a calculated one from the Alexandria database", "space_group": "P2/m", "cell": {"a": 6.515, "b": 8.632, "c": 6.658, "beta": 92.79}, "sites": [["Na", "2i", 0, 0.2394, 0], ["Pb", "1g", 0.5, 0, 0.5], ["Np", "1h", 0.5, 0.5, 0.5], ["Cl", "2m", 0.2123, 0, 0.1761], ["Cl", "2n", 0.2305, 0.5, 0.1967], ["Cl", "4o", 0.2931, 0.2779, 0.6703]]}}, "values": {"formation_energy_eV_per_atom": -1.943, "energy_above_hull_meV_per_atom": 65, "cohesive_energy_eV_per_atom": 3.67, "band_gap_eV": 1.07, "gap_is_direct": false, "least_direct_gap_eV": 1.08, "density_g_per_cm3": 3.76, "volume_Å3_per_atom": 28.46, "magnetic_order": "ferromagnetic", "kind_of_order_is_decided_in_this_method": false, "net_moment_μB_per_formula_unit": 3.0, "formation_energy_with_spin_orbit_eV_per_atom": -1.931, "band_gap_with_spin_orbit_eV": 1.13, "dimensions_of_bonding": 3, "is_polar": false, "nearest_neighbours_Å": {"Np–Cl": 2.61, "Na–Cl": 2.68, "Pb–Cl": 2.76}, "neighbours": {"Na": "6 Cl (2 at 2.68, 2 at 2.82 and 2 at 2.89 Å) [NaCl₆ octahedron, angles 80 to 99°]", "Pb": "6 Cl (2 at 2.76 and 4 at 2.96 Å) [PbCl₆ octahedron, angles 75 to 105°]", "Np": "6 Cl (2 at 2.61 and 4 at 2.62 Å) [NpCl₆ octahedron]", "Cl1": "2 Na at 2.68 Å and 1 Pb at 2.76 Å", "Cl2": "1 Np at 2.61 Å and 2 Na at 2.89 Å", "Cl3": "1 Np at 2.62 Å, 1 Na at 2.82 Å and 1 Pb at 2.96 Å"}, "lowest_mixture_of_other_formulas": [{"formula": "Na2NpCl6", "space_group": "P4_2/mnm", "share_of_atoms": 0.75, "formation_energy_eV_per_atom": -2.19, "structure_is_from": "Alexandria"}, {"formula": "PbCl2", "space_group": "Pnma", "share_of_atoms": 0.25, "formation_energy_eV_per_atom": -1.464, "structure_is_from": "the Materials Project"}], "energy_above_that_mixture_meV_per_atom": 65}, "notes_on_the_results": {"notes": ["Another state ties with parallel spins, which are shown by convention.", "The lowest orders that were compared lie within 1 meV per magnetic atom of each other, so in this method the crystal would order only below about 10 K, if at all, unless other pairs of spins couple more strongly.", "Through its 6 Cl, Na shares edges with 2 Na, and corners with 4 Pb and 4 Np. Through its 6 Cl, Pb shares edges with 2 Np, and corners with 8 Na. Through its 6 Cl, Np shares edges with 2 Pb, and corners with 8 Na.", "The magnetic order is undecided, since the lowest states are too close to rank with confidence.", "The band gap is indirect, from the zone-boundary point k = (0, 0.5, 0.5) to Γ. Both edges of the gap belong to the majority spin. The least direct gap within one spin lies at the zone-boundary point k = (0, 0.5, 0.5). r²SCAN puts the filled 5f levels of neptunium too high and the empty ones too low, so the real gap may be much wider than r²SCAN's, as it was by 1.5 to 2 eV in our tests of three dioxides. Here k is in the reciprocal axes of the conventional cell.", "Spin–orbit coupling changes the gap by at most a third, and on average narrows the direct gaps by under a third of the least one, so the bands are taken not to be inverted by it."]}, "run_times": {"relaxation_and_ground_state": ["The learned potential PET-OMat, first guess at the structure, which DFT may not use (12 atoms): 7 s on 4 vCPUs (AMD EPYC).", "r²SCAN+rVV10 single point, 6 runs (12 atoms): from 35 s (36 k-points, light settings) to 95 s (36 k-points, spin-polarised) on 4 vCPUs (Intel Xeon), summing to 6.4 min.", "r²SCAN+rVV10 single point, 9 runs (spin-polarised): from 15 s (24 atoms, 16 k-points, light settings) to 60 s (24 atoms, 54 k-points) on 16 vCPUs, summing to 5.3 min.", "r²SCAN+rVV10 relaxation (12 atoms, 36 k-points, spin-polarised, 14 steps): 5.6 min on 16 vCPUs (Intel Xeon).", "r²SCAN+rVV10 single point with band energies, 4 runs (12 atoms, spin-polarised): from 24 s (108 k-points, bands at 25 k-points) to 69 s (108 k-points, bands at 10 k-points) on 16 vCPUs, summing to 2.4 min.", "r²SCAN+rVV10+SOC single point with band energies, 2 runs (12 atoms, 24 k-points): 86 s (bands at 13 k-points) and 2.8 min (with a search for the band edges over many further k-points) on 16 vCPUs.", "Together these used 5.1 vCPU-hours."]}}